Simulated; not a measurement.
{"property": "core-level binding energies and their shifts (XPS)", "surface": "α-cristobalite SiO₂(101) with 4.9 single silanols per nm²", "species": "Zr(NEtMe)4 (tetrakis(ethylmethylamido)zirconium), adsorbed whole. No atom of it is within bonding distance of the surface. It accepts 1 hydrogen bond.", "structure_from": "r²SCAN+rVV10 in our DFT code relaxed it, after a search with a learned potential. It's a structure in which the adsorbate stays whole, but not the lowest. In that functional it lies at -1.15 eV from the clean slab and the free adsorbate.", "series": ["Core levels after adsorption of compounds of Zr on α-cristobalite SiO₂(101) with 4.9 single silanols per nm², changing the ligands", "Core levels after adsorption of the compounds M(NEtMe)4 on α-cristobalite SiO₂(101) with 4.9 single silanols per nm², changing the central atom M", "Core levels after adsorption of Zr(NEtMe)4 on hydroxylated crystalline oxides, changing the oxide", "Core levels after adsorption of Zr(NEtMe)4 on hydroxylated SiO₂, changing its form and face", "Core levels after adsorption of Zr(NEtMe)4 on the metals, nitrides and oxides that meet in selective deposition, changing the surface", "Core levels after adsorption of Zr(NEtMe)4 on α-cristobalite SiO₂(101), changing how the surface is ended"], "slab": "The slab was cut from the bulk crystal, with two sheets of tetrahedra. Its lowest layers are held at the bulk's places, and their cut bonds are capped with H. Its top was annealed with the learned potential PET-MAD-S 1.6, and r²SCAN+rVV10 then chose among several forms. Here its cell has 64 O, 32 Si, 48 H, Zr, 12 C and 4 N in all, on 1.63 nm², which makes 0.61 of the added species per nm².", "definition": "A binding energy is the energy that takes one electron out of that atom's core shell, with the other electrons relaxed and the nuclei held, as in the main line of an X-ray photoelectron spectrum (XPS). It counts from the clean face's vacuum level, with the substrate's own lines held where they are on the clean face, as spectra are aligned in practice. A measured spectrum counts from the sample's Fermi level, and so lies several eV lower, so it's the distances between the lines here, the substrate's included, that compare with one. A shift is this line less the other, so that a positive one is a higher binding energy. Its initial-state part is the change in the depth of the shell's Kohn–Sham level without a hole, and its final-state part is the rest, which is negative where the hole is better screened. Satellites, multiplets and vibrations are left out.", "method": "Plane-wave PAW DFT in VASP 6.6.1, in r²SCAN, HSE06 and PBEsol, all on that one structure, with a cutoff of 450 eV, real-space projectors, Gaussian smearing of 0.05 eV, the Γ point, and the Coulomb kernel cut off across the vacuum. The PAW files are O, Si_GW, H, Zr_sv, C and N_GW. Each energy is the difference of two self-consistent total energies, with and without the hole (ΔSCF). The hole is spherical and has no spin, and the rest of the core is frozen. The runs have no spin. The electron leaves the slab. Our own classical correction turns the thin slab, with a hole in every cell, into a thick solid with one hole. It treats the hole as a charge in a layered dielectric (after Komsa and Pasquarello, Phys. Rev. Lett. 110, 095505, 2013), whose permittivity is the slab's own answer to a field in r²SCAN. With a hole the bands' fillings are held, with few or no empty bands, so VASP's warnings of too few bands and of their order are expected. The energy is minimised until a step gains under 3 meV, or for at most 16 steps (twice, if those still gain over 30), in PBEsol from the ground state's orbitals, and then in each other functional from the last one's. That aims at the state which grows out of the ground state, though where the hole pulls an empty level down, electrons can drift into it. Charges are Bader's, from critic2, and count the hole's own. They're only a rough guide to a shift, since a hole makes its atom's basin swell, and the border between two atoms of one element moves easily. So a species' gain of Bader electrons overstates what the hole draws from the slab, most of all where its atom is bonded to the surface. A bond here is a distance within about 0.4 Å of the sum of two covalent radii.", "scale": "The calculation gives only differences, so each functional is made to match one measured line of each element, which no shift depends on: Zr 3d5/2 at 178.8 eV from the Fermi level in zirconium (as given by the X-Ray Data Booklet), with HSE06 made to match r²SCAN on ZrCl4 gas instead; N 1s at 405.52 eV in NH3 gas (as given by Jana and Herbert, 2023); C 1s at 290.84 eV in CH4 gas (as given by Wang and Chong, 2025); O 1s at 539.9 eV in H2O gas (as given by Ozaki et al., 2016); Si 2p3/2 at 107.1 eV in SiH4 gas (our estimate from the 107.3 eV that Ozaki et al., 2016 give for Si 2p, which we take for the doublet's centre). ", "known_errors": "Our lab check was on OH, water and small molecules on oxides, half of them on TiO₂. r²SCAN missed 14 measured shifts between two lines of one element in one sample by 0.30 eV on average, or 11% of their mean size (HSE06 by 0.31 eV and PBEsol by 0.29 eV), and by 1.1 at most, and had the right sign in 14 of the 14 of 0.2 eV or more. It missed 4 distances between lines of unlike elements by 0.34 eV on average, or 0.16% (HSE06 by 0.26 eV and PBEsol by 0.53 eV), and by 0.5 at most. That met our own marks. It had no case like this one, with such a species on this sort of substrate, so these values' errors may be larger. A transition metal's own line in a compound is less sure: r²SCAN missed 6 measured shifts of Ti, Cr, Fe and Co between gases by 0.45 eV on average, or 18% (HSE06 by 0.30 eV). The scale of Zr is set in a metallic crystal, and carries over to other materials less well. On such scales r²SCAN's binding energies of gases were off from measurements by -0.1 to +0.1 eV for Sn, -1.2 to -0.3 eV for Ti, -1.1 to -0.3 eV for Cr, +0.3 to +0.4 eV for Fe and +0.2 to +0.9 eV for Co (at most 0.3%), and no other element was tested. A distance between such a line and another element's has that error too, and shifts between like compounds should be surer. On the molecules by which we chose the PAW files, r²SCAN's shifts differed on average from those of all-electron PySCF, whose whole core relaxes, by 0.05 eV for Zr (2%; 4 molecules; 0.05 eV in the final-state part alone), 0.04 eV for N (1%; 8 molecules; 0.02 eV in the final-state part alone), 0.05 eV for C (1%; 10 molecules; 0.03 eV in the final-state part alone), 0.03 eV for O (2%; 8 molecules; 0.05 eV in the final-state part alone) and 0.18 eV for Si (7%; 6 molecules; 0.11 eV in the final-state part alone). In tests on a few insulators and semiconductors, a line moved by 0.03 eV on average and 0.16 at most with the holes twice as far apart, at the same coverage (21 holes, in PBEsol); by 0.03 eV on average and 0.10 at most with a thicker slab (9 holes, in PBEsol); by 0.01 eV on average and 0.08 at most with a finer k-mesh (15 holes, in PBEsol); by 0.03 eV on average and 0.13 at most with a cutoff of 600 eV and exact projectors (9 holes, in r²SCAN). Between our thin slabs of one compound, the distance of the substrate's own lines from each other varies by up to about 0.4 eV (0.7 in SrTiO₃). No shift of a surface species from a free molecule was checked against measurements, and such a one also has the error of the face's vacuum level. The lines are for this coverage, and include the field of the species in the other cells. In three PBEsol tests outside metals, a quarter of the coverage moved a line by 0.14 to 0.37 eV, or 14 to 27% of the species' change to the vacuum level. A line also depends on its structure: bonds 0.02 Å shorter moved one molecule's Hf 4f by 0.22 eV.", "substrate": {"about": "Its own lines are of a hole on one atom near the clean slab's middle, which is only 4 Å under its outermost atoms, moved by their initial-state shifts to the mean of that element's atoms there.", "binding_energy_eV": {"Si 2p3/2": {"r²SCAN": 108.64, "HSE06": 108.69, "PBEsol": 108.4}, "O 1s": {"r²SCAN": 537.97, "HSE06": 537.95, "PBEsol": 537.94}}, "electronic_permittivity_in_the_slab's_middle_in_r²SCAN": 2.2, "change_of_the_vacuum_level_from_the_clean_face's_in_r²SCAN_eV": -0.58}, "lines": [{"line": "Zr 3d5/2", "atom": "Zr1", "which_is": "Zr in Zr(NEtMe)4 (which has no bond to the surface), bonded to 4 N", "atoms_like_it_with_itself": 1, "bond_lengths_ang": {"N": [2.03, 2.03, 2.06, 2.19]}, "height_over_the_clean_face's_outermost_heavy_atom_ang": 3.2, "binding_energy_eV": {"r²SCAN": 185.46, "HSE06": 185.46, "PBEsol": 185.14}, "shifts": [{"from": "free Zr(NEtMe)4's Zr bonded to 4 N", "eV": {"r²SCAN": 0.31, "HSE06": 0.3, "PBEsol": 0.28}, "initial-state_part_in_r²SCAN_eV": 0.84, "final-state_part_in_r²SCAN_eV": -0.53}], "in_r²SCAN": {"bader_charge_without_and_with_the_hole_e": [2.32, 2.22], "species'_gain_of_bader_electrons_with_the_hole": 0.07, "correction_for_the_hole's_images_already_included_eV": 2.37}}, {"line": "N 1s", "atom": "N2", "which_is": "N in Zr(NEtMe)4 (which has no bond to the surface), bonded to 2 C and Zr", "atoms_like_it_with_itself": 4, "bond_lengths_ang": {"C": [1.45, 1.45], "Zr": [2.06]}, "height_over_the_clean_face's_outermost_heavy_atom_ang": 5.1, "binding_energy_eV": {"r²SCAN": 402.93, "HSE06": 402.98, "PBEsol": 403.08}, "shifts": [{"from": "free Zr(NEtMe)4's N bonded to 2 C and Zr", "eV": {"r²SCAN": 0.28, "HSE06": 0.3, "PBEsol": 0.25}, "initial-state_part_in_r²SCAN_eV": 0.75, "final-state_part_in_r²SCAN_eV": -0.47}], "in_r²SCAN": {"bader_charge_without_and_with_the_hole_e": [-1.32, -1.22], "species'_gain_of_bader_electrons_with_the_hole": 0.07, "range_of_the_like_atoms'_initial-state_shifts_from_this_one_eV": [-0.07, 0.29], "correction_for_the_hole's_images_already_included_eV": 2.48}}, {"line": "C 1s", "atom": "C3", "which_is": "C in Zr(NEtMe)4 (which has no bond to the surface), bonded to 3 H and N", "atoms_like_it_with_itself": 4, "bond_lengths_ang": {"H": [1.09, 1.1, 1.1], "N": [1.45]}, "height_over_the_clean_face's_outermost_heavy_atom_ang": 5.7, "binding_energy_eV": {"r²SCAN": 290.87, "HSE06": 290.88, "PBEsol": 290.82}, "shifts": [{"from": "free Zr(NEtMe)4's C bonded to 3 H and N (the mean of 4 such atoms, at 290.77 eV in r²SCAN, which lie from 290.72 to 290.89)", "eV": {"r²SCAN": 0.1, "HSE06": 0.08, "PBEsol": 0.07}, "initial-state_part_in_r²SCAN_eV": 0.44, "final-state_part_in_r²SCAN_eV": -0.34}], "in_r²SCAN": {"bader_charge_without_and_with_the_hole_e": [0.44, -0.74], "species'_gain_of_bader_electrons_with_the_hole": 0.06, "range_of_the_like_atoms'_initial-state_shifts_from_this_one_eV": [0.0, 0.3], "correction_for_the_hole's_images_already_included_eV": 2.53}}, {"line": "C 1s", "atom": "C4", "which_is": "C in Zr(NEtMe)4 (which has no bond to the surface), bonded to 2 H, N and C", "atoms_like_it_with_itself": 4, "bond_lengths_ang": {"H": [1.09, 1.1], "N": [1.45], "C": [1.53]}, "height_over_the_clean_face's_outermost_heavy_atom_ang": 3.8, "binding_energy_eV": {"r²SCAN": 290.95, "HSE06": 290.98, "PBEsol": 290.93}, "shifts": [{"from": "free Zr(NEtMe)4's C bonded to 2 H, N and C", "eV": {"r²SCAN": 0.17, "HSE06": 0.16, "PBEsol": 0.14}, "initial-state_part_in_r²SCAN_eV": 0.68, "final-state_part_in_r²SCAN_eV": -0.51}], "in_r²SCAN": {"bader_charge_without_and_with_the_hole_e": [0.41, -0.73], "species'_gain_of_bader_electrons_with_the_hole": 0.05, "range_of_the_like_atoms'_initial-state_shifts_from_this_one_eV": [-0.35, 0.17], "correction_for_the_hole's_images_already_included_eV": 2.4}}, {"line": "C 1s", "atom": "C5", "which_is": "C in Zr(NEtMe)4 (which has no bond to the surface), bonded to 3 H and C", "atoms_like_it_with_itself": 3, "bond_lengths_ang": {"H": [1.09, 1.09, 1.09], "C": [1.51]}, "height_over_the_clean_face's_outermost_heavy_atom_ang": 1.3, "binding_energy_eV": {"r²SCAN": 289.9, "HSE06": 289.92, "PBEsol": 289.84}, "shifts": [{"from": "free Zr(NEtMe)4's C bonded to 3 H and C", "eV": {"r²SCAN": -0.18, "HSE06": -0.18, "PBEsol": -0.24}, "initial-state_part_in_r²SCAN_eV": 0.57, "final-state_part_in_r²SCAN_eV": -0.75}], "in_r²SCAN": {"bader_charge_without_and_with_the_hole_e": [0.02, -1.09], "species'_gain_of_bader_electrons_with_the_hole": 0.06, "range_of_the_like_atoms'_initial-state_shifts_from_this_one_eV": [-0.2, 0.02], "correction_for_the_hole's_images_already_included_eV": 2.27}}, {"line": "C 1s", "atom": "C6", "which_is": "C in Zr(NEtMe)4 (which has no bond to the surface), bonded to 3 H and C", "atoms_like_it_with_itself": 1, "bond_lengths_ang": {"H": [1.09, 1.09, 1.09], "C": [1.52]}, "height_over_the_clean_face's_outermost_heavy_atom_ang": 5.5, "binding_energy_eV": {"r²SCAN": 290.49, "HSE06": 290.51, "PBEsol": 290.45}, "shifts": [{"from": "free Zr(NEtMe)4's C bonded to 3 H and C", "eV": {"r²SCAN": 0.39, "HSE06": 0.39, "PBEsol": 0.34}, "initial-state_part_in_r²SCAN_eV": 0.94, "final-state_part_in_r²SCAN_eV": -0.55}], "in_r²SCAN": {"bader_charge_without_and_with_the_hole_e": [0.04, -1.13], "species'_gain_of_bader_electrons_with_the_hole": 0.06, "correction_for_the_hole's_images_already_included_eV": 2.51}}], "agreement_of_the_functionals": {"shifts_whose_sign_they_agree_on": 5, "shifts_whose_sign_they_disagree_on": 0, "other_shifts_within_0.1_eV_of_zero_in_one_or_more": 1, "their_mean_span": "0.04 eV, or 18% of the shifts' mean size"}, "structure": {"about": "In Å, with z along the outward normal. The atoms with lines are numbered, and the rest of the species and the slab's nearest atoms follow.", "cell_ang": [[12.857, 0.0, 0.0], [-2.052, 12.692, 0.0], [0.0, 0.0, 26.0]], "atoms": ["Zr1 0.00 0.00 0.00", "N2 -0.08 -0.55 1.98", "C3 0.57 -1.69 2.58", "C4 1.44 2.86 0.61", "C5 -2.22 2.08 -1.85", "C6 -1.62 1.35 2.35", "C -2.93 0.88 -1.26", "N -2.02 -0.19 -0.82", "C -2.82 -1.23 -0.17", "H -1.57 2.55 -1.11", "H -1.62 1.82 -2.72", "H -2.96 2.82 -2.18", "H -3.61 0.46 -2.02", "H -3.57 1.19 -0.43", "H -2.20 -2.02 0.25", "H -3.42 -0.82 0.65", "H -3.52 -1.70 -0.88", "C 0.75 4.21 0.45", "N 0.88 1.81 -0.22", "C 1.11 2.01 -1.65", "H -0.31 4.14 0.70", "H 0.81 4.58 -0.58", "H 1.20 4.96 1.10", "H 2.51 2.98 0.37", "H 1.38 2.54 1.65", "H 0.57 2.86 -2.06", "H 0.77 1.13 -2.22", "H 2.18 2.12 -1.88", "C -0.91 0.15 2.95", "H -2.29 1.05 1.54", "H -0.91 2.08 1.95", "H -2.22 1.86 3.10", "H -0.28 0.49 3.79", "H -1.65 -0.53 3.38", "H 1.19 -2.21 1.84", "H -0.15 -2.41 2.98", "H 1.23 -1.39 3.41", "C 3.51 -0.52 -0.86", "C 2.46 -1.35 -1.59", "N 1.19 -1.39 -0.89", "C 0.52 -2.67 -1.00", "H 4.45 -0.51 -1.43", "H 3.71 -0.95 0.12", "H 3.19 0.51 -0.72", "H 2.84 -2.37 -1.71", "H 2.33 -0.96 -2.62", "H 1.13 -3.49 -0.60", "H 0.27 -2.92 -2.04", "H -0.42 -2.67 -0.44", "H -1.77 -0.88 -2.20", "H 7.58 1.01 -2.96", "H -4.12 -1.58 -3.18", "O 0.22 4.87 -3.49", "H -1.67 -3.80 -3.31", "H 1.13 5.03 -3.20", "O 4.07 1.70 -3.51", "O -0.25 0.40 -4.46", "O -1.80 -1.38 -3.13", "O 2.18 -4.49 -3.11", "O -4.01 3.56 -4.48", "O 7.19 1.88 -3.15", "H 3.81 4.10 -3.05", "O 3.49 -2.75 -4.50", "H 4.98 1.67 -3.19", "O -5.04 -1.56 -3.48", "O 0.89 -2.95 -4.89", "O -1.53 -4.75 -3.44", "H 1.67 -5.31 -3.03", "O -2.82 0.26 -4.93", "O 0.87 2.77 -5.02", "O 2.26 0.62 -5.16", "Si -1.51 -0.62 -4.52", "O -1.49 3.77 -5.19"]}, "run_times": ["the ground state of a slab in VASP, in PBEsol and then r²SCAN and then HSE06, with its answer to a field (161 atoms): 2,423 s on 16 vCPUs (Intel Xeon).", "a core hole of a slab in VASP, in PBEsol and then r²SCAN and then HSE06, 6 runs (161 atoms): 887 to 1,411 s each on 16 vCPUs (AMD EPYC, Intel Xeon)."]}